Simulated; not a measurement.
{"formula": "Mn2O2Se", "space_group": "I4/mmm", "property": "optical response and colour of a metal", "method": {"name": "r²SCAN", "program": "dft", "known_error": "In our tests on 21 metals, its reflectance near 633 nm missed the measured one by 4 percentage points in the median, but by 19 to 28 in copper, TiN and AuAl₂, and in an earlier test by 38 in VN."}, "notes": ["The spectrum is that of independent particles, without local fields or spin–orbit coupling. The free electrons' damping isn't calculated, but taken as 0.1 eV. The transitions between bands are smeared by 0.1 eV, and their lifetimes, which would smooth peaks and dips, are left out.", "These are the figures of the magnetic order that is given, and can change much with that order. The plasma energy and colour can be far off if the moments are false.", "The lowest plasmon is taken as the first energy at which ε₁ rises through zero with an ε₂ under 2, or under 5 if that zero is sharp. The strongest peak of energy loss can lie far higher.", "The remaining notes are on the crystal's structure and ground state.", "Without a U, r²SCAN can turn an insulating oxide or halide with moments into a metal.", "r²SCAN can give a metal moments that are too large, or that the real one lacks, and can choose the wrong order.", "r²SCAN's large moments on Mn made several metals' volumes over 5% too large in our tests."], "caution": "The crystal's structure or ground state is in some doubt; see the notes after the results.", "values": {"unscreened_plasma_energy_of_free_electrons_eV": 6.01, "polarisation_of_plasmon_and_onset": "across c", "lowest_plasmon_eV": 3.94, "interband_onset_eV": null, "width_of_clear_window_above_plasmon_eV": 0.0, "reflectance_percent": {"450 nm": 53, "550 nm": 65, "633 nm": 68, "650 nm": 68}, "permittivity_at_633_nm": {"ε1": -5.7, "ε2": 1.7}, "interband_ε2": {"0.5 eV": 16, "0.75 eV": 3.7, "1 eV": 2.0, "1.25 eV": 3.1, "1.5 eV": 2.2, "2 eV": 1.2, "3 eV": 2.1, "5 eV": 3.4}, "plasmonic_quality_−ε1/ε2_at_633_nm": 3.4, "colour_CIELAB": {"L*": 84, "a*": 0, "b*": 10, "C*": 10}, "sunlight_absorbed_by_an_opaque_piece_percent": 35, "daylight_through_a_10_nm_film_percent": 58, "width_of_hyperbolic_range_eV": null, "absorption_of_a_small_sphere_in_water_um2_per_um3": {"400 to 700 nm": 44, "700 to 1350 nm": 1.1}, "mean_interband_ε2_from_800_to_2500_nm": 4.0}, "structure": {"cell": {"a": 2.89, "c": 16.137}, "sites": [["Mn", "4e", 0, 0, 0.1692], ["O", "4e", 0, 0, 0.3172], ["Se", "2a", 0, 0, 0]], "relaxed_in": "r²SCAN", "starting_structure": "a calculated one from the Alexandria database"}, "ground_state": {"method": "r²SCAN", "program": "dft", "energy_above_hull_meV_per_atom": 116, "magnetic_order": "antiferromagnetic"}, "notes_on_the_results": {"notes": ["A reflectance is a flat surface's at normal incidence, and the colour is that of its mirror reflection in daylight. They and ε are means over polarisations. The film is free-standing, and the sunlight is AM1.5G. The sphere is far smaller than the wavelength, and a value for a range is a mean over photon energy.", "The crystal is so anisotropic that the film is calculated from the whole tensor of ε, and not from its mean. The film's value is the daylight that passes through flat grains which are much wider than the wavelength, averaged over all their orientations, for unpolarised light that falls face on. A single crystal 10 nm thick would pass 37 to 74%, depending on its orientation. A film whose grains are far smaller than its thickness would pass 55%, by Bruggeman's effective medium. We haven't tested either model of the grains against a measured film, and grains of a size between them can give a value outside both.", "The free electrons' plasma energy is 6.01 eV (7.4 across c and 0.3 along c). The plasmon is given for light polarised across c, where the crystal conducts best. With the transitions between bands, the lowest plasmon lies at 3.94 eV, where that polarisation's ε₁ rises through zero and ε₂, with the free electrons' part, is 1.3. By axis, the lowest plasmons are: 3.94 eV across c and 5.00 eV along c.", "Up to 8 eV, the mean ε₂ of the transitions between bands has local peaks of 3.2 at 1.3 eV, 5.6 at 4.2 eV and 4.4 at 5.2 eV. For light polarised across c, the ε₂ of the transitions between bands is already over 1 at 0.3 eV, the lowest energy that is looked at, so no onset is given. It is over 1 at the plasmon, so no clear window, in which it would stay under 1, opens there.", "At 633 nm, by axis, ε is −12 + 2.4i across c and 7.6 + 0.28i along c. Depending on the polarisation, the reflectance runs from 22 to 93%, a contrast of 71 points.", "Between 0.5 and 5 eV, a small sphere of it in water absorbs with its most prominent peak at 3.00 eV, where its cross-section for each volume is 98 μm² per μm³ and ε is −3.0 + 2.0i for the polarisation that absorbs most. The sphere's plasmon needs ε₁ near −3.5 and a small ε₂.", "From 0.3 eV, the lowest energy that is looked at, to 3.33 eV the crystal is hyperbolic: ε₁ is negative for one polarisation and positive for another, and in both larger in size than ε₂. The loss matters least at 1.96 eV, where ε is −12 + 2.4i across c and 7.6 + 0.28i along c. Its upper end is set by the negative ε₁, and just beyond it ε is −1.7 + 1.7i across c.", "The order of its spins splits polarisations that the structure makes alike, so its contrast between polarisations and any hyperbolic range may owe something to that order, and aren't given as values.", "The remaining notes are on the crystal's structure and ground state.", "The crystal's relaxation began in space group P-3m1 with 5 atoms in the primitive cell, and didn't keep that symmetry, though it ended within 0.03 Å of some that it had lacked.", "The pattern of the opposed spins is in doubt, since the order that was lowest in rougher runs seems to lack a change of structure by which the ground state gained."]}, "run_times": {"this_property": ["r²SCAN single point with independent-particle optics (10 atoms, 630 k-points, 315-point k-mesh for the optics, 123 bands, k·p interpolation between the k-points, spin-polarised): 40 s on 16 vCPUs (AMD EPYC)."]}}